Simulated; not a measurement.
{"formula": "Sb2O3", "space_group": "Fd-3m", "property": "an error bar on a formation energy", "method": {"name": "BEEF-vdW's ensemble, starting from the crystal as relaxed in r²SCAN+rVV10", "program": "VASP 6.6.1", "settings": {"compare": "elements"}, "run_in": "BEEF-vdW", "as_run": ["Energies in BEEF-vdW, by VASP. Each spread is one standard deviation over its ensemble of functionals, with the structures and densities held.", "The crystal was relaxed again in BEEF-vdW, and its volume grew by 19.1%."], "by_quantity": ["formation energy: BEEF-vdW, with its ensemble's spread"], "in_general": "The crystal, its elements and competing phases are relaxed in BEEF-vdW, which has an ensemble of variants (Wellendorff et al., 2012). All variants are GGAs with the same dispersion, so their spread misses shared errors. Of our 124 nonmagnetic compounds, 65% had a measured enthalpy within one spread. BEEF-vdW's formation enthalpies averaged 0.18 eV per atom too shallow for insulators, 0.12 for carbides, nitrides and borides, and about right for intermetallics. VASP gives the energies, their parts, forces and stresses, and ASE makes the ensemble's members from the parts. Our own scripts step the structures to their minima, take differences between phases, and work out the members' spread and shares."}, "notes": ["Energies in BEEF-vdW, by VASP. Each spread is one standard deviation over its ensemble of functionals, with the structures and densities held.", "It wasn't set against any competing phase."], "caution": "Some of these results are doubtful; see the notes after them.", "structure": {"origin_choice": 2, "cell": {"a": 11.096}, "sites": [["Sb", "32e", 0.2409, 0.2409, 0.2409], ["O", "48f", 0.3123, 0.125, 0.125]], "relaxed_in": "r²SCAN+rVV10", "starting_structure": "a measured one from the Crystallography Open Database"}, "values": {"formation_energy_in_BEEF-vdW_in_eV_per_atom": "-1.32 (relaxed again to an a axis 6% longer than its ground state's)", "spread_of_the_formation_energy_over_BEEF-vdW's_ensemble_in_eV_per_atom": "0.162 (relaxed again to an a axis 6% longer than its ground state's)"}, "notes_on_the_results": {"notes": ["The crystal was relaxed again in BEEF-vdW, and its volume grew by 19.1%.", "Formation energy: −1.320 eV per atom, with a spread of 0.162, from rhombohedral Sb (space group R-3m) and O₂ molecules.", "In BEEF-vdW the crystal relaxed again to an a axis 6% longer than its ground state's. So a difference from a value for the ground state's structure may be partly the structure's."], "on_the_method": {"uncertainty_of_the_calculation": {"formation energy": "0.16 eV per atom"}}}, "run_times": {"this_calculation": ["VASP, BEEF-vdW single point (20 atoms, 16 k-points, light settings): 39 s on 32 vCPUs (AMD EPYC).", "The learned potential PET-OMat, finite-difference Hessian to precondition DFT's relaxation, 2 runs (20 atoms): 8 to 13 s each on 4 vCPUs (Intel Xeon).", "VASP, BEEF-vdW relaxation, 2 runs (20 atoms): 7.7 min (4×4×4 k-mesh, 5 steps) and 9.2 min (16 k-points, 9 steps) on 32 vCPUs (AMD EPYC).", "VASP, BEEF-vdW single point with its error ensemble (20 atoms, 4×4×4 k-mesh): 87 s on 32 vCPUs (AMD EPYC).", "VASP, BEEF-vdW single point with its error ensemble, 2 runs (2 atoms): 79 s (12×12×12 k-mesh) and 4.4 min (1 k-point, spin-polarised) on 16 vCPUs (AMD EPYC).", "Together these used 12 vCPU-hours."]}}